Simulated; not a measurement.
{"formula": "Ba3SrNb2O9", "space_group": "P6_3/m", "property": "Bader charges", "method": {"name": "r²SCAN, with Bader's analysis of the density", "program": "our DFT code", "known_error": "In our tests on over 100 crystals, our DFT code's and VASP's mean charges of an element differed by 0.01 e in the median, and by about 0.3 e at most, in perchlorates, where our DFT code's match a calculation with all the electrons."}, "notes": ["Sites are numbered by element in the order of the structure's list, and are given only where an element's atoms differ by 0.05 e or more.", "A Bader charge is not an oxidation state: in a salt it's usually smaller, and in an alloy it also counts how the atoms share the space.", "Our own script averages the atoms' charges, and gives any maximum of the density on a bond between two like atoms of a non-metal or metalloid to those atoms.", "The remaining notes are on the crystal's structure and ground state.", "In a wide-gap oxide of Ti, V, Nb, Ta, Mo or W, the gap in r²SCAN is typically 0 to 15% below the measured edge of absorption, by our tests."], "structure": {"cell": {"a": 6.077, "c": 15.499}, "sites": [["Ba", "2a", 0, 0, 0.25], ["Ba", "4f", "1/3", "2/3", 0.122], ["Sr", "2b", 0, 0, 0], ["Nb", "4f", "1/3", "2/3", 0.654], ["O", "6h", 0.4754, 0.0425, 0.25], ["O", "12i", 0.1156, 0.354, 0.5993]], "relaxed_in": "r²SCAN", "starting_structure": "a measured one from the Crystallography Open Database"}, "values": {"mean_charges_e": {"Ba": 1.6, "Sr": 1.62, "Nb": 2.78, "O": -1.33}, "charges_of_unlike_sites_e": {"O1": -1.38, "O2": -1.31}, "mean_basin_volumes_Å3": {"Ba": 24.6, "Sr": 16.3, "Nb": 9.1, "O": 15.5}}, "ground_state": {"method": "r²SCAN", "program": "our DFT code", "energy_above_hull_meV_per_atom": 0, "magnetic_order": "none"}, "run_times": {"this_property": ["Our DFT code, r²SCAN single point with Bader charges (30 atoms, 108 k-points): 14 s on 16 vCPUs (AMD EPYC)."]}}